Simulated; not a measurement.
{"fragment": "CHCHC", "formula": "C3H2", "face": "D0₂₃-ZrAl₃(110)", "about": "Part of a network of reactions for the thermal atomic layer deposition of ZrAl3 on itself. The slab was cut from the crystal at rev-vdW-DF2's lattice (a = 4.007, c = 17.296 Å), and is 8.6 Å thick, with its lowest 57% of atoms held and Al outermost. In rev-vdW-DF2 it had the lowest surface energy of 26 endings of 5 low-index faces that aren't polar, each in its smallest cell, at chemical potentials midway between those of the film's equilibria with its two neighbouring solids. In rev-vdW-DF2's tests of this slab with Cl, CO and an adatom, a finer k-mesh than the energies' moved an energy of adsorption by up to 0.03 eV (1.9%), a wider cell (where the site was the same) by 0.01 eV (0.7%), and more held layers by 0.05 eV (3.6%), where the percentages are of those energies' mean size. The film is taken to be this form of the crystal, though it may grow in another, or be amorphous.", "method": "Plane-wave PAW DFT. rev-vdW-DF2 made the structures and vibrations, from starts that learned potentials proposed, and r²SCAN+rVV10, optB88-vdW and RPBE are single points on those structures. optB88-vdW is close kin to rev-vdW-DF2, so their agreement shows little, and RPBE has no dispersion, so it binds large fragments too weakly. A star marks what is adsorbed. Each fragment is alone in its cell on a clean face, where a film that grows is crowded and rough. Energies are electronic, with no zero-point energy unless they say so. The slab is Al66Zr18, with its lowest 48 atoms held, in a cell of 1.47 nm² by 25 Å, with a dipole correction. Its k-mesh is 2×2 shifted for structures and 3×3 shifted for energies, which are extrapolated from a Gaussian smearing of 0.2 eV. Each energy had a search for lower electronic states. rev-vdW-DF2's also tested for a magnet, and the other methods have spin only where it found one. Free molecules and solids were relaxed in rev-vdW-DF2 too, in cells and meshes of their own, and each method has one cutoff for them and the slab. Atoms count as bonded within 1.22 times the sum of their covalent radii plus 0.1 Å, and hollows of different stacking aren't told apart. Wavenumbers are with the slab held still, so by the reduced mass the stretch of a bond to one of its atoms is too low, by up to about half where that atom is much the lighter.", "search": "The learned potential PET-MAD relaxed 112 starts, which were made by docking it at random sites. It then tried 64 changes to the lowest. Another learned potential relaxed 144 more starts. DFT relaxed 3 of the proposed structures.", "known_errors": ["Against 9 binding energies of H, O and small molecules on Ru, Rh and Ir, derived from measurements, the mean absolute error was 0.33 eV (29% of the mean size) in rev-vdW-DF2, 0.49 (43%) in r²SCAN+rVV10, 0.33 (29%) in optB88-vdW and 0.29 (25%) in RPBE. In rev-vdW-DF2, all of them were too strong. RPBE's error is mostly that of NH₃ and two alkanes, which it binds too weakly or not at all. In rev-vdW-DF2, 7 differences between them of over 0.2 eV (0.61 on average) were 25% off, and 100% had the right sign. So rev-vdW-DF2 missed our pass mark (0.2 eV and 25%, with differences under 50% off and 85% right in sign). Trends between faces are barely tested. No measured case had a halogen, a precursor or a large ligand, or was on Mo or a compound.", "A random 75 early fragments were searched again, about three times as hard and from another seed. In rev-vdW-DF2 that found a state over 0.1 eV lower (3% of a mean formation energy) in 6 of them, by at most 0.8 eV. The larger ones among them had had about 50 to 65 starts on PET-MAD, where later ones have 112."], "first_starts_that_became_something_else_on_PET-MAD": {"cyclo[CCHCH]*": 10, "CHCCH*": 1}, "formation_energy_eV": {"reaction": "3 CH4(g) → CHCHC* + 5 H2(g)", "rev-vdW-DF2": 3.57, "r²SCAN+rVV10": 4.03, "optB88-vdW": 3.51, "RPBE": 4.5, "range": "0.99 eV, 25% of their mean size (0.52 eV without RPBE)", "signs": "agree"}, "in_rev-vdW-DF2": {"bonded": "C to 3 Al and 1 Zr; C to 1 Al; C to 2 Al", "bonds_to_the_slab_Å": {"C1–Al(s)": [2.06, 2.11, 2.34], "C1–Zr(s)": [2.27], "C2–Al(s)": [2.29], "C4–Al(s)": [2.05, 2.08]}, "own_bonds_Å": {"C1–C2": 1.43, "C2–H3": 1.1, "C2–C4": 1.42, "C4–H5": 1.1}, "bader_charge_e": -2.88, "bader_charges_e": {"C1": -1.74, "C2": -0.12, "H3": 0.04, "C4": -1.09, "H5": 0.03}, "work_function_eV": {"clean": 4.21, "with_it": 4.0}, "d_band_centre_of_the_bonded_atoms_when_clean_eV": 1.24, "largest_move_of_a_slab_atom_Å": 0.35, "wavenumbers_cm-1": "214 255 290 337 361 410 659 785 905 1029 1166 1213 1317 2934 3000", "poses_and_their_eV_above_it_on_the_structures_mesh": [["C to 3 Al and 1 Zr; C to 1 Al; C to 2 Al", 0.0], ["C to 2 Al and 1 Zr (×2); C to 1 Zr", 0.2], ["C to 2 Al and 1 Zr (×2); C to 1 Zr", 0.27]], "structure_Å": "C1 0.00 0.00 0.14; C2 0.71 -0.09 1.38; H3 0.13 -0.06 2.32; C4 2.09 -0.39 1.43; H5 2.50 -0.65 2.42; Zr(s) -1.02 -1.27 -1.44; Al(s) 0.99 0.88 -1.43; Al(s) 1.43 -1.85 0.10; Al(s) -1.67 1.26 -0.18; Al(s) 3.42 0.37 0.06"}, "run_times": ["a search for a fragment's poses with the learned potential PET-MAD (89 atoms): 385 s on 16 vCPUs (AMD EPYC).", "relaxations with a learned potential, and not DFT (89 atoms): 26 s on one shared H100.", "rev-vdW-DF2 relaxation of a slab, 4 runs (84 to 89 atoms): 34 to 122 s each on 16 vCPUs (AMD EPYC, Intel Xeon).", "rev-vdW-DF2 single point on a slab, with a search for lower electronic states, 3 runs (84 to 89 atoms): 63 to 272 s each on 16 vCPUs (AMD EPYC, Intel Xeon).", "r²SCAN+rVV10 single point on a slab, with a search for lower electronic states, 2 runs (84 to 89 atoms): 99 to 262 s each on 16 vCPUs (AMD EPYC, Intel Xeon).", "optB88-vdW single point on a slab, with a search for lower electronic states, 2 runs (84 to 89 atoms): 56 to 81 s each on 16 vCPUs (AMD EPYC, Intel Xeon).", "RPBE single point on a slab, with a search for lower electronic states, 2 runs (84 to 89 atoms): 31 to 47 s each on 16 vCPUs (AMD EPYC).", "rev-vdW-DF2 force constants of an adsorbate by finite differences in the DFT code (89 atoms): 806 s on 16 vCPUs (Intel Xeon)."]}